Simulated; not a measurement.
{"formula": "AgBF4", "space_group": "Pnma", "property": "orbital make-up of the electronic states", "method": {"name": "r²SCAN, with Löwdin's projections of the states", "program": "our DFT code", "known_error": "In our tests on 61 crystals, our DFT code and VASP agreed within 0.05 eV on a centre and 1 point on a share nine times in ten, but another choice of orbitals often changes a share by 10 to 60% of itself, and typically moves a centre by 0.1 eV, or by 0.3 for an early metal's d and 0.7 for a metal's p."}, "notes": ["Our DFT code projects the states on free atoms' orbitals, made orthogonal by Löwdin's method, and our own script averages over energy, so counts and shares are approximate.", "A shell's centre is the mean energy of the middle 80% of its filled states, over all its element's atoms, and its marks are the means around their 10% and 90% points. Its count includes its share of the bonds, so a formally empty shell has one too.", "What a shell has below the lowest energy that is counted, as in the 2s bands of N, O and F, is left out, so its count can be short.", "Energies are from the valence-band top, and states are counted down to −12 eV. A shell may have gaps between its marks, so its centre is a mean and needn't be a level. Weight in a distant band can pull a mark far out, and the centre too.", "The shares of the highest filled and the lowest empty state are means over any states that are degenerate with them. Those within 0.3 eV can differ, since a flatter band nearby can outweigh that state.", "The remaining notes are on the crystal's structure and ground state.", "r²SCAN puts Cu's and Ag's filled d levels too high, so such a compound's gap is typically 1 to 2 eV too narrow, and can close."], "caution": "Some of these results are doubtful; see the notes after them.", "structure": {"cell": {"a": 8.016, "b": 5.25, "c": 6.709}, "sites": [["Ag", "4c", 0.1791, 0.25, 0.1675], ["B", "4c", 0.0665, 0.25, 0.6847], ["F", "4c", 0.2008, 0.25, 0.5523], ["F", "4c", 0.4153, 0.25, 0.9164], ["F", "8d", 0.0768, 0.0321, 0.8076]], "relaxed_in": "r²SCAN", "starting_structure": "a measured one from the Crystallography Open Database"}, "values": {"filled_shells": {"Ag 4d": {"electrons_per_atom": 10.0, "centre_eV": -0.36, "lower_mark_eV": -1.1, "upper_mark_eV": -0.1}, "B 2p": {"electrons_per_atom": 0.8, "centre_eV": -6.62, "lower_mark_eV": -6.9, "upper_mark_eV": -5.6}, "F 2p": {"electrons_per_atom": 5.5, "centre_eV": -4.44, "lower_mark_eV": -7.2, "upper_mark_eV": -2.7}}, "shares_within_0.3_eV_of_the_valence_band_top_percent": {"Ag 4d": 91, "F 2p": 9}, "shares_within_0.3_eV_of_the_conduction_band_bottom_percent": {"F 2p": 2, "B 2p": 1, "the rest": 97}, "shares_of_the_highest_filled_state_percent": {"Ag 4d": 88, "F 2p": 12}, "shares_of_the_lowest_empty_state_percent": {"F 2p": 1, "the rest": 99}}, "ground_state": {"method": "r²SCAN", "program": "our DFT code", "energy_above_hull_meV_per_atom": 0, "magnetic_order": "none"}, "notes_on_the_results": {"notes": ["The rest of the states lies in shells that aren't named, such as most elements' outer s, or in no orbital, as between the atoms. At the conduction-band bottom it is so large that the named shells are a poor description. Most metals' empty p shells aren't projected on, so their neighbours' counts and shares take in part of that weight."]}, "run_times": {"this_property": ["Our DFT code, r²SCAN single point with density of states (24 atoms, 60 k-points, 693-point k-mesh for the density of states): 23 s on 16 vCPUs (AMD EPYC)."]}}